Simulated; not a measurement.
{"subject": "a clean grain boundary", "material": "TiO2 (rutile)", "boundary": "Σ5 (310)[001] symmetric tilt boundary", "method": "Plane-wave PAW DFT in our DFT code, at 0 K, without vibrations or spin–orbit coupling. The cell is a periodic bicrystal of 132 atoms, with two equivalent boundaries about 16 Å apart. r²SCAN relaxed its atoms (to 0.01 eV/Å, from a shaken start in place of the program's test for saddles) and its third vector, with the other two held at r²SCAN's bulk lattice. The boundary's energy is the bicrystal's excess over the perfect crystal, on the same k-points in the plane. The work of separation is the energy to part one boundary into two faces in 2 times its repeat, so it has no plastic work and no larger reconstruction. The faces are as the cut leaves them, and may keep part of the boundary. r²SCAN relaxed the faces on a coarser mesh, and their energy is on one as fine as the bicrystal's. The values in HSE06 and PBEsol are single points on r²SCAN's structures, scaled evenly to each method's own bulk volume. The bicrystal's mesh has 10 k-points (6 in HSE06), a Gaussian smearing of 0.01 eV is extrapolated to none, and the smooth cutoff's middle is 540 eV in r²SCAN, 510 eV in HSE06 and 510 eV in PBEsol. The search for lower electronic states was on for these energies.", "search": "Potentials only proposed the structures. 2,045 trials, many with annealing, varied the grains' slide and the boundary's number of atoms, in one coincidence cell alone, at the crystal's own composition. Most ran on the learned potential NEP89, and the learned potential PET-MAD ranked the best. The first two searches, which were independent, ended on the same energy. r²SCAN relaxed 3 candidates, and this is the lowest that ended soundly, or the simplest within 0.003 J/m² plus 0.7% of it. The cut is the weakest that the potential found among 65 from an anneal on formal charges.", "lab_check": "Too few measurements could be compared to pass or fail our energies of oxides' boundaries. The mean error of r²SCAN was 0.83 J/m² for 2 loosely measured polycrystals, MgO and Al₂O₃ (45% of their size). Two or three ordered boundaries stood for each.", "our_tests": "These are of samples from all our crystals. Of 62 boundaries searched again, about three times as long and from other seeds, 4 fell by 3 to 5% in energy and no other by over 1%. In 30, grains 1.7 times as thick changed the energy by 1.3% on average (at most 6.5%), and the excess volume by 0.03 Å (10% of its mean). Relaxing 13 again, with no symmetry and the program's own tolerances and test for saddles, left 12 within 0.5%, while one grain of the other transformed. On six, VASP's r²SCAN was within 3% of our DFT code's in the work of separation, and in the energy within 4%, or 0.003 J/m² for a twin of 0.02.", "doubts": ["Its work of separation is an upper bound, as a larger repeat or a further search may find a weaker cut.", "Some of these results are doubtful; see the notes after them."], "geometry": {"relation": "The upper grain is the lower one turned by 180° about the boundary's normal.", "disorientation_deg": 36.9, "lower_grain's_directions": {"x": "[001]", "y": "[1-30]"}, "r²SCAN_lattice_constants_A": [4.596, 4.596, 2.953], "in_series": ["symmetric tilt about [001], at 36.9° (the tilt angle, which is 0° on (100))", "twins by 180° about the boundary's normal"]}, "boundary_energy_J_m2": {"r²SCAN": 0.984, "HSE06": 0.985, "PBEsol": 0.902}, "work_of_separation_J_m2": {"r²SCAN": 0.81, "HSE06": 0.5, "PBEsol": 0.68}, "agreement": "The methods agree on the sign of the boundary's energy, and span 8% of r²SCAN's value. The methods agree on the sign of the work of separation, and span 38% of r²SCAN's value.", "r²SCAN_plain_faces": {"about": "r²SCAN relaxed the perfect crystal's slab, 14 Å thick or more and in its smallest repeat, at the flat cut on this plane that the potential found weakest. Where the grains' planes differ, it's the mean of their two slabs. Those faces may be polar, and then lie far above the reconstructed ones that a real crystal would have. The work to those faces is the work of that cleaving less the boundary's energy.", "work_of_cleaving_the_perfect_crystal_J_m2": 2.58, "work_of_separation_to_those_faces_J_m2": 1.59}, "r²SCAN_form": {"about": "A bond joins unlike atoms within 2.48 Å, so any between like atoms go uncounted. An atom is disturbed if its nearest shells, of twelve or more atoms, lie, as a root mean square, over a tenth of the shortest bond from their places in either grain. A hole's radius is the distance from its middle to the nearest nucleus. Counts are for one boundary.", "excess_volume_A3_per_A2": 0.21, "repeat_in_coincidence_cells": 1, "repeat's_area_A2": 42.9, "the_boundary's_plane_is": "a glide plane", "disturbed_atoms_per_nm2": 55.9, "net_bonds_missing_per_nm2": 4.7, "bonds_cut_in_separation_per_nm2": 14.0, "shortest_distances_A": {"bicrystal": {"O–O": 2.5, "O–Ti": 1.78, "Ti–Ti": 2.95}, "bulk": {"O–O": 2.54, "O–Ti": 1.95, "Ti–Ti": 2.95}}, "roomiest_hole's_radius_A": {"bicrystal": 2.1, "bulk": 1.82}}, "r²SCAN_sites": {"about": "The 12 most disturbed of the boundary's unlike sites, and then the bulk's.", "columns": ["element", "height_over_the_boundary_A", "in_each_repeat", "bonds", "shortest_bond_A", "mean_bond_A", "voronoi_volume_A3", "bader_charge_e"], "rows": [["Ti", 1.7, 2, 5, 1.78, 1.88, 8.3, 2.28], ["O", 0.87, 2, 3, 1.95, 1.96, 11.1, -1.2], ["O", 0.07, 2, 2, 1.78, 1.81, 14.1, -1.07], ["O", 2.45, 2, 3, 1.93, 1.95, 11.8, -1.19], ["Ti", 0.06, 2, 6, 1.89, 1.97, 7.9, 2.36], ["O", 1.02, 2, 3, 1.97, 1.99, 13.5, -1.2], ["O", 2.67, 2, 3, 1.82, 1.94, 11.4, -1.16], ["Ti", 2.91, 2, 6, 1.93, 1.97, 7.8, 2.38], ["O", 1.73, 2, 3, 1.91, 1.99, 12.7, -1.18], ["O", 1.23, 2, 3, 1.89, 1.95, 11.2, -1.18], ["Ti", 2.87, 2, 6, 1.91, 1.96, 7.7, 2.38], ["Ti", 1.65, 2, 6, 1.84, 1.95, 7.4, 2.37], ["Ti", "bulk", null, 6, 1.95, 1.96, 7.6, 2.38], ["O", "bulk", null, 3, 1.95, 1.96, 11.8, -1.19]]}, "band_edges_eV": {"about": "The bicrystal's levels are of its sampled k-points alone, which can miss their extremes by tenths of an eV, and a level within about 0.05 eV of an edge can't be told from it. The grains' edges are the perfect crystal's, aligned by the potentials at the atoms in their middles, and where the grains differ, the edge nearer to midgap is taken, and their offset alone narrows the cell's gap. A level beyond its edge, or a gap wider than the crystal's, comes from that sampling or the thin grains, and means only that no level was found in the gap there.", "r²SCAN": {"gap": 2.39, "the_perfect_crystal's_gap": 2.22, "highest_filled_level_over_the_valence_edge": -0.12, "lowest_empty_level_over_the_conduction_edge": 0.05}, "HSE06": {"gap": 3.58, "the_perfect_crystal's_gap": 3.41, "highest_filled_level_over_the_valence_edge": -0.13, "lowest_empty_level_over_the_conduction_edge": 0.05}, "PBEsol": {"gap": 2.03, "the_perfect_crystal's_gap": 1.86, "highest_filled_level_over_the_valence_edge": -0.11, "lowest_empty_level_over_the_conduction_edge": 0.06}}, "r²SCAN_other_forms": [{"repeat_in_coincidence_cells": 1, "boundary_energy_J_m2": 1.041, "excess_volume_A3_per_A2": 0.22}, {"repeat_in_coincidence_cells": 1, "boundary_energy_J_m2": 1.045, "excess_volume_A3_per_A2": 0.26}], "r²SCAN_structure": {"about": "The relaxed bicrystal, in Cartesian Å. One boundary lies at z = 16.20, and the other at about 0.", "cell": [[2.953, 0.0, 0.0], [0.0, 14.535, 0.0], [0.0, 0.0, 32.398]], "atoms": ["Ti 1.48 9.64 0.06", "O 1.48 5.76 0.07", "O 1.48 3.24 0.87", "O 0.00 8.76 1.02", "O 1.48 11.13 1.23", "Ti 0.00 12.38 1.65", "Ti 1.48 5.05 1.70", "O 0.00 1.21 1.73", "O 1.48 13.48 2.22", "O 1.48 6.88 2.45", "O 0.00 4.61 2.67", "Ti 1.48 0.81 2.87", "Ti 0.00 8.04 2.91", "O 0.00 11.48 3.46", "O 1.48 9.18 3.49", "O 1.48 2.53 3.82", "O 0.00 0.23 4.11", "Ti 1.48 10.89 4.52", "Ti 0.00 3.59 4.58", "O 0.00 7.17 4.74", "O 1.48 4.77 5.00", "O 1.48 12.70 5.36", "O 0.00 10.29 5.67", "Ti 0.00 13.89 5.78", "Ti 1.48 6.59 5.87", "O 0.00 2.74 6.22", "O 1.48 0.43 6.48", "O 1.48 8.29 6.85", "O 0.00 5.98 6.99", "Ti 0.00 9.44 7.43", "Ti 1.48 2.13 7.46", "O 0.00 12.93 7.69", "O 1.48 10.58 7.98", "O 1.48 3.95 8.22", "O 0.00 1.60 8.51", "Ti 1.48 12.41 8.74", "Ti 0.00 5.10 8.77", "O 0.00 8.56 9.21", "O 1.48 6.24 9.35", "O 1.48 14.11 9.72", "O 0.00 11.80 9.98", "Ti 1.48 7.94 10.32", "Ti 0.00 0.65 10.42", "O 0.00 4.24 10.53", "O 1.48 1.83 10.84", "O 1.48 9.77 11.20", "O 0.00 7.37 11.46", "Ti 0.00 10.95 11.62", "Ti 1.48 3.65 11.68", "O 0.00 14.31 12.09", "O 1.48 12.00 12.38", "O 1.48 5.36 12.71", "O 0.00 3.06 12.74", "Ti 0.00 6.49 13.28", "Ti 1.48 13.73 13.33", "O 0.00 9.93 13.53", "O 1.48 7.65 13.75", "O 1.48 1.06 13.98", "O 0.00 13.33 14.47", "Ti 1.48 9.49 14.50", "Ti 0.00 2.15 14.54", "O 1.48 3.41 14.97", "O 0.00 5.77 15.18", "O 1.48 11.29 15.33", "O 1.48 8.77 16.13", "Ti 1.48 4.89 16.14", "Ti 0.00 12.16 16.26", "O 0.00 1.50 16.27", "O 0.00 4.03 17.07", "O 1.48 13.04 17.22", "O 0.00 10.68 17.42", "Ti 1.48 9.42 17.85", "Ti 0.00 2.22 17.90", "O 1.48 6.06 17.92", "O 0.00 8.33 18.42", "O 0.00 0.38 18.65", "O 1.48 2.66 18.87", "Ti 0.00 6.46 19.07", "Ti 1.48 13.76 19.11", "O 1.48 10.33 19.66", "O 0.00 12.62 19.69", "O 0.00 4.74 20.02", "O 1.48 7.04 20.31", "Ti 0.00 10.91 20.71", "Ti 1.48 3.68 20.78", "O 1.48 0.10 20.94", "O 0.00 2.50 21.20", "O 0.00 9.10 21.56", "O 1.48 11.51 21.87", "Ti 1.48 7.92 21.98", "Ti 0.00 0.68 22.07", "O 1.48 4.53 22.42", "O 0.00 6.84 22.68", "O 0.00 13.51 23.05", "O 1.48 1.29 23.19", "Ti 1.48 12.37 23.63", "Ti 0.00 5.14 23.66", "O 1.48 8.87 23.89", "O 0.00 11.22 24.18", "O 0.00 3.31 24.41", "O 1.48 5.66 24.71", "Ti 0.00 9.40 24.94", "Ti 1.48 2.17 24.97", "O 1.48 13.24 25.41", "O 0.00 1.03 25.55", "O 0.00 7.70 25.92", "O 1.48 10.00 26.18", "Ti 0.00 13.86 26.52", "Ti 1.48 6.62 26.62", "O 1.48 3.02 26.73", "O 0.00 5.44 27.03", "O 0.00 12.04 27.40", "O 1.48 14.43 27.66", "Ti 1.48 10.85 27.81", "Ti 0.00 3.62 27.88", "O 1.48 7.49 28.29", "O 0.00 9.80 28.58", "O 0.00 1.91 28.91", "O 1.48 4.21 28.94", "Ti 1.48 0.77 29.48", "Ti 0.00 8.07 29.53", "O 1.48 11.87 29.73", "O 0.00 14.15 29.95", "O 0.00 6.21 30.17", "O 1.48 8.47 30.67", "Ti 0.00 12.31 30.70", "Ti 1.48 5.12 30.74", "O 0.00 3.86 31.17", "O 1.48 1.49 31.38", "O 0.00 10.51 31.53", "O 0.00 13.03 32.33", "Ti 0.00 2.37 32.34"]}, "notes_on_the_results": {"doubts": ["In our r²SCAN runs a stack of (101) twins, which is the α-PbO₂ structure, lies below rutile, so a boundary can gain by growing it."]}, "run_times": ["search for the boundary's low forms, on the learned potential NEP89 (in LAMMPS) and the learned potential PET-MAD, 2 runs: 1,315 to 1,436 s each on 16 vCPUs (AMD EPYC, Intel Xeon).", "r²SCAN relaxation of the bulk, in our DFT code (6 atoms): 9 s on 16 vCPUs (AMD EPYC).", "r²SCAN relaxation of one form of the boundary, with single points of it and of the perfect crystal, in our DFT code, 3 runs (126 to 132 atoms): 119 to 246 s each on 16 vCPUs (AMD EPYC, Intel Xeon).", "r²SCAN single points of the bicrystal and the perfect crystal, in our DFT code, 3 runs (126 to 132 atoms): 213 to 498 s each on 16 vCPUs (AMD EPYC, Intel Xeon).", "search for the weakest cut, on the learned potential PET-MAD (132 atoms): 488 s on 16 vCPUs (AMD EPYC).", "r²SCAN relaxation and single point of the cleaved cell, in our DFT code, 2 runs (60 to 132 atoms): 73 to 436 s each on 16 vCPUs (AMD EPYC).", "search for the weakest cut, by annealing on formal charges and then on the learned potential PET-MAD (264 atoms): 747 s on 16 vCPUs (AMD EPYC).", "r²SCAN relaxation and single point of the cleaved cell, in our DFT code (264 atoms): 45 s on one H100.", "HSE06 relaxation of the bulk, in our DFT code (6 atoms): 50 s on 16 vCPUs (AMD EPYC).", "HSE06 single points of the bicrystal and the perfect crystal, in our DFT code (132 atoms): 80 s on one H100.", "HSE06 single point of the cleaved cell, in our DFT code (264 atoms): 157 s on one H100.", "PBEsol relaxation of the bulk, in our DFT code (6 atoms): 7 s on 16 vCPUs (AMD EPYC).", "PBEsol single points of the bicrystal and the perfect crystal, in our DFT code (132 atoms): 145 s on 16 vCPUs (AMD EPYC).", "PBEsol single point of the cleaved cell, in our DFT code (264 atoms): 20 s on one H100.", "search for the perfect crystal's weakest flat cut, on the learned potential PET-MAD (60 atoms): 94 s on 8 vCPUs (AMD EPYC)."]}